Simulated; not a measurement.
{"formula": "Sc2CuSi", "space_group": "P2_1/m", "property": "magnetic ground state among collinear orders", "method": {"name": "r²SCAN", "program": "dft", "known_error": "On metals with no moment on V to Ni or in an f shell in our tests, it told rightly whether a magnet has a net moment or is an antiferromagnet in 4 of 7, gave moments to 7 of 18 that have no magnetic order, and made weak magnets' moments several times too large. Its competing phases and elements may have used any of our builds. Put on one zero, their energies agreed within 0.13 meV per atom in nine of ten, but about one magnetic run in fifty ended in another state."}, "notes": ["The moments are spins alone, and a site's is that within a sphere whose radius is about 0.4 of its atom's shortest bond.", "A label such as Sc1 counts that element's sites, in the structure's order.", "The polarisation is averaged over about 0.1 eV."], "caution": "Some of these results are doubtful; see the notes after them.", "structure": {"cell": {"a": 5.454, "b": 3.948, "c": 7.108, "beta": 109.27}, "sites": [["Sc", "2e", 0.1992, 0.25, 0.4154], ["Sc", "2e", 0.2104, 0.25, 0.9348], ["Cu", "2e", 0.6328, 0.25, 0.78], ["Si", "2e", 0.6477, 0.25, 0.2897]], "relaxed_in": "r²SCAN", "starting_structure": "a calculated one from the Alexandria database"}, "values": {"magnetic_order": "ferromagnetic", "kind_of_order_is_decided_in_this_method": true, "net_moment_μB_per_formula_unit": 0.8, "magnetisation_T": 0.13, "site_moments_μB": {"Sc1": 0.19, "Sc2": 0.2, "Cu": 0.03}, "spin_polarisation_at_fermi_level_percent": 36, "list_of_orders": [{"order": "parallel spins", "energy_meV_per_magnetic_atom": 0}, {"order": "no moments", "energy_meV_per_magnetic_atom": 14.2}]}, "ground_state": {"method": "r²SCAN", "program": "dft", "energy_above_hull_meV_per_atom": 36}, "notes_on_the_results": {"notes": ["By their coarse meshes of k-points, the list's energies can be several meV off.", "DFT often gives a metal weak moments that the real one lacks, so this one's may not be real.", "This is the lowest state found from 26 collinear starts. The list's distances and energies, per Sc, are from rougher runs with fewer k-points, on the structure relaxed from parallel spins. With the two compared states relaxed and with the full k-points, the best other state lies 10.5 meV per Sc higher."]}}